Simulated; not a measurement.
{"formula": "TiTa3C4", "space_group": "Pm-3m", "property": "pair of antisites", "of": {"defect": "Ta and Ti on each other's sites", "charge": 0}, "method": {"name": "r²SCAN supercell, relaxed in a fixed cell", "program": "dft", "known_error": "It wasn't checked against measurement; in seven tests a larger cell changed it by up to 0.34 eV, and may change it by more where the two atoms aren't neighbours or leave their sites."}, "notes": ["Two nearby atoms of unlike elements, from among Ta and Ti, were exchanged in a supercell of 72 atoms that repeats every 9.9 Å, and all atoms were relaxed in the fixed cell.", "The values leave out spin–orbit coupling."], "structure": {"cell": {"a": 4.433}, "sites": [["Ti", "1a", 0, 0, 0], ["Ta", "3c", 0, 0.5, 0.5], ["C", "1b", 0.5, 0.5, 0.5], ["C", "3d", 0.5, 0, 0]], "relaxed_in": "r²SCAN", "starting_structure": "a calculated one from the Alexandria database"}, "values": {"energy_to_exchange_two_nearby_atoms_eV": 0.09}, "ground_state": {"method": "r²SCAN", "program": "dft", "energy_above_hull_meV_per_atom": 1, "magnetic_order": "none"}, "notes_on_the_results": {"notes": ["The pair is Ta–Ti (3.13 Å), whose exchange takes 0.09 eV.", "The mean distance to the atoms that were nearest to each site goes from 2.22 to 2.20 Å with Ti on Ta's site (6 C) and from 2.22 to 2.23 Å with Ta on Ti's site (6 C).", "A learned potential (PET-OMat) gave DFT its first guess, and found no other low minimum by pushing the atoms around this pair, leaving aside any in which it goes back."]}, "run_times": {"this_property": ["The learned potential PET-OMat, relaxations of a supercell with an antisite pair (72 atoms, 1 defect position): 19 s on 16 vCPUs (AMD EPYC).", "r²SCAN relaxation in a fixed cell, 2 runs (72 atoms, 3×3×3 k-mesh, 4 steps): 64 to 66 s each on 16 vCPUs (AMD EPYC).", "r²SCAN single point, 3 runs (72 atoms): from 1.7 min (3×3×3 k-mesh, spin-polarised) to 4.4 min (162 k-points) on 16 vCPUs (AMD EPYC), summing to 8.0 min.", "r²SCAN single point, 2 runs (8 atoms): 4 s (1,458 k-points) and 10 s (243 k-points) on 4 vCPUs (AMD EPYC).", "Together these used 2.8 vCPU-hours.", "Its runs, timed or not, include those on the perfect crystal."]}}